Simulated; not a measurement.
{"material": "amorphous Ba₀.₉Hf₀.₁O₁.₁ on Ge", "family": "amorphous insulators on silicon, germanium and other cubic channels", "design": {"channel": "Ge", "host": "Ba", "guest": "Hf", "share": 0.1, "nitrogen": 0}, "what": "one periodic stack of amorphous Ba₀.₉Hf₀.₁O₁.₁ and Ge(001), with two interfaces", "formula": "Ba47Hf5Ge88O73", "method": "A stack is periodic, with two abrupt interfaces on Ge(001), and has no native oxide, interlayer, hydrogen or fixed charge. The insulator has just enough extra anions to take the electrons of the faces' cut bonds. The insulator was melted and quenched between the faces by the learned potential PET-MAD, with every mass set to 25 u, under restraints that keep the channel whole, its back bonds free of anions, the anions apart and the film unpolarised. Then r²SCAN relaxed it for up to about eight steps at one k-point, with the channel's inner planes held, and lined up the two sides by the potentials at their atoms. The insulator's edges are medians over 6 cells of the glass alone, which PET-MAD quenched and r²SCAN relaxed. They are from PBE0 with 1/ε∞ of exact exchange, in one snapshot of PET-MAD's zero-point and 300 K vibrations. The channel's edges are HSE06's at r²SCAN's lattice, with the valence edge raised as spin–orbit coupling raises r²SCAN's. The code is our DFT code, but for the channel's lattice and spin–orbit shift and the glass's ε∞, which are VASP's.", "check_against_measurements": {"summary": "This method failed its check, against internal photoemission from one group on 12 channels and photoemission from seven groups on silicon. Between channels, a change in the insulator's conduction edge over the channel's valence edge was 0.68 eV off (root mean square), where 0.5 was allowed and predicting no change gives 0.70. A change of insulator was 0.69 eV off for electrons, against 0.64, and 0.87 for holes, against 0.92. Without silica, both were about twice as far off as predicting no change. Against internal photoemission, the conduction edges of insulators other than silica lay 0.5 eV too low on silicon, on average, and 0.5 eV too high on germanium. Barriers for holes were 0.7 eV too high on average, and Al₂O₃'s and HfO₂'s on silicon 0.9 to 2.3 eV too high. Nine of the alloy channels weren't compared, SiGe among them. The channel's gap, which the barrier for electrons subtracts, is unchecked, as are the density, the permittivity and the bonds.", "properties": {}}, "caveats": ["The potential feels no long-range field, and it sets where the ions near the interface end up, and so the interface's dipole. Melting eight pairs again in r²SCAN moved their mean barriers by up to 0.7 eV, and the standard errors leave that out.", "A stack has a gap if r²SCAN gives it over 0.3 eV at its one k-point. The others are averaged in, and the mean is unsound if they are the majority.", "By our own rule, a cell is partly crystallised if its cations' strongest Bragg peak is over half a perfect crystal's. Glassy ones have 0.15 to 0.4 of it, and some lie between.", "The hybrid's gaps of these glasses can miss those of real films by about 2 eV either way. Silica's is 9.9 eV against a measured 8.9 (Afanas'ev and Stesmans, 2000)."], "this_stack": {"electron_barrier_ev": 2.303, "hole_barrier_ev": 1.182, "r2scan_gap_at_one_k_point_ev": 0.74}, "mean_of_all_stacks": {"electron_barrier_ev": 1.924, "hole_barrier_ev": 1.56, "percent_with_a_gap": 90.0}, "partly_crystallised": false, "strongest_bragg_peak_of_the_cations": 0.273, "mean_atom_of_the_channel_faces": {"bonds_to_insulator_anions": 2.0, "bonds_to_insulator_cations": 0.0, "bonds_along_the_face": 0.0, "share_with_under_four_bonds": 0.0}, "largest_force_left_ev_angstrom": 0.048, "quench_ps": 13.8, "structure_from_learned_potential": {"lattice_angstrom": [[11.361, 0.0, 0.0], [0.0, 11.361, 0.0], [0.0, 0.0, 38.99]], "sites_fractional": [["Ge", 0.0192, 0.0156, 0.3657], ["Ge", 0.2389, 0.2351, 0.3671], ["Ge", 0.0185, 0.5189, 0.3636], ["Ge", 0.2345, 0.7401, 0.365], ["Ge", 0.5308, 0.0051, 0.3703], ["Ge", 0.7375, 0.2221, 0.3646], ["Ge", 0.5258, 0.5065, 0.3655], ["Ge", 0.7373, 0.7253, 0.3613], ["Ge", 0.1281, 0.3719, 0.3296], ["Ge", 0.3826, 0.1186, 0.3328], ["Ge", 0.1257, 0.8762, 0.3281], ["Ge", 0.3797, 0.6227, 0.3309], ["Ge", 0.6287, 0.3655, 0.3287], ["Ge", 0.878, 0.1192, 0.3282], ["Ge", 0.6269, 0.8731, 0.3286], ["Ge", 0.8777, 0.6191, 0.3259], ["Ge", 0.9996, 0.2504, 0.2925], ["Ge", 0.2544, 0.0015, 0.2931], ["Ge", 0.9998, 0.7518, 0.2915], ["Ge", 0.2524, 0.5001, 0.2932], ["Ge", 0.4971, 0.2468, 0.293], ["Ge", 0.7511, 0.9975, 0.2919], ["Ge", 0.4984, 0.75, 0.2927], ["Ge", 0.749, 0.4947, 0.2915], ["Ge", 0.125, 0.125, 0.255], ["Ge", 0.375, 0.375, 0.255], ["Ge", 0.125, 0.625, 0.255], ["Ge", 0.375, 0.875, 0.255], ["Ge", 0.625, 0.125, 0.255], ["Ge", 0.875, 0.375, 0.255], ["Ge", 0.625, 0.625, 0.255], ["Ge", 0.875, 0.875, 0.255], ["Ge", 0.0, 0.0, 0.2185], ["Ge", 0.25, 0.25, 0.2185], ["Ge", 0.0, 0.5, 0.2185], ["Ge", 0.25, 0.75, 0.2185], ["Ge", 0.5, 0.0, 0.2185], ["Ge", 0.75, 0.25, 0.2185], ["Ge", 0.5, 0.5, 0.2185], ["Ge", 0.75, 0.75, 0.2185], ["Ge", 0.125, 0.375, 0.1821], ["Ge", 0.375, 0.125, 0.1821], ["Ge", 0.125, 0.875, 0.1821], ["Ge", 0.375, 0.625, 0.1821], ["Ge", 0.625, 0.375, 0.1821], ["Ge", 0.875, 0.125, 0.1821], ["Ge", 0.625, 0.875, 0.1821], ["Ge", 0.875, 0.625, 0.1821], ["Ge", 0.0, 0.25, 0.1457], ["Ge", 0.25, 0.0, 0.1457], ["Ge", 0.0, 0.75, 0.1457], ["Ge", 0.25, 0.5, 0.1457], ["Ge", 0.5, 0.25, 0.1457], ["Ge", 0.75, 0.0, 0.1457], ["Ge", 0.5, 0.75, 0.1457], ["Ge", 0.75, 0.5, 0.1457], ["Ge", 0.125, 0.125, 0.1093], ["Ge", 0.375, 0.375, 0.1093], ["Ge", 0.125, 0.625, 0.1093], ["Ge", 0.375, 0.875, 0.1093], ["Ge", 0.625, 0.125, 0.1093], ["Ge", 0.875, 0.375, 0.1093], ["Ge", 0.625, 0.625, 0.1093], ["Ge", 0.875, 0.875, 0.1093], ["Ge", 0.9958, 0.0021, 0.0726], ["Ge", 0.2513, 0.2531, 0.0721], ["Ge", 0.9976, 0.5035, 0.0723], ["Ge", 0.2541, 0.75, 0.0726], ["Ge", 0.4951, 0.0026, 0.0723], ["Ge", 0.7512, 0.2502, 0.072], ["Ge", 0.5011, 0.4964, 0.072], ["Ge", 0.7489, 0.7537, 0.0721], ["Ge", 0.1275, 0.383, 0.0365], ["Ge", 0.3787, 0.1332, 0.0348], ["Ge", 0.1309, 0.8835, 0.0383], ["Ge", 0.3773, 0.6219, 0.0359], ["Ge", 0.6289, 0.374, 0.0347], ["Ge", 0.8686, 0.1223, 0.0345], ["Ge", 0.6188, 0.8775, 0.0363], ["Ge", 0.8771, 0.6325, 0.0355], ["Ge", 0.0132, 0.2437, 0.0031], ["Ge", 0.2328, 0.0263, 0.0008], ["Ge", 0.0237, 0.7476, 0.0023], ["Ge", 0.2338, 0.5212, 0.9985], ["Ge", 0.5216, 0.2361, 0.997], ["Ge", 0.7195, 0.0138, 0.998], ["Ge", 0.5177, 0.7313, 0.0003], ["Ge", 0.7421, 0.5163, 0.9998], ["Ba", 0.7584, 0.4745, 0.4317], ["O", 0.768, 0.9439, 0.9611], ["Ba", 0.4303, 0.704, 0.8436], ["O", 0.8155, 0.3343, 0.6004], ["Ba", 0.5021, 0.3075, 0.7127], ["O", 0.074, 0.2824, 0.6478], ["O", 0.5265, 0.4198, 0.766], ["Ba", 0.3419, 0.2579, 0.548], ["O", 0.3293, 0.4824, 0.5645], ["O", 0.6191, 0.8339, 0.5347], ["O", 0.3954, 0.5801, 0.4804], ["O", 0.3729, 0.1527, 0.8904], ["Ba", 0.4802, 0.9674, 0.9213], ["Ba", 0.7802, 0.7933, 0.7761], ["Ba", 0.4178, 0.349, 0.4595], ["Ba", 0.928, 0.0875, 0.7521], ["Ba", 0.4385, 0.6454, 0.7599], ["O", 0.616, 0.1199, 0.9803], ["Ba", 0.1418, 0.7837, 0.7676], ["O", 0.6457, 0.0331, 0.8769], ["O", 0.9225, 0.4461, 0.8223], ["O", 0.7243, 0.5339, 0.699], ["Ba", 0.9628, 0.0358, 0.9414], ["O", 0.2536, 0.7944, 0.4071], ["O", 0.4578, 0.7578, 0.9596], ["Ba", 0.4453, 0.6911, 0.4309], ["O", 0.4999, 0.9424, 0.4106], ["Ba", 0.9466, 0.2313, 0.8433], ["O", 0.8034, 0.3298, 0.892], ["O", 0.876, 0.3601, 0.4721], ["O", 0.8163, 0.9213, 0.723], ["Hf", 0.3123, 0.9984, 0.6011], ["Ba", 0.7775, 0.341, 0.5297], ["Hf", 0.2421, 0.1578, 0.7581], ["Ba", 0.2423, 0.6704, 0.54], ["O", 0.0047, 0.813, 0.9616], ["O", 0.4285, 0.0057, 0.6397], ["O", 0.2046, 0.1299, 0.5846], ["Ba", 0.6501, 0.9668, 0.6837], ["O", 0.2697, 0.9803, 0.9597], ["Ba", 0.0081, 0.746, 0.4267], ["O", 0.4989, 0.4675, 0.4082], ["O", 0.2758, 0.5581, 0.816], ["Ba", 0.498, 0.5172, 0.937], ["O", 0.7979, 0.7654, 0.4006], ["O", 0.6415, 0.1116, 0.3836], ["O", 0.109, 0.2111, 0.7929], ["O", 0.9747, 0.5735, 0.647], ["O", 0.8873, 0.3066, 0.7397], ["O", 0.9755, 0.9742, 0.407], ["Ba", 0.2739, 0.216, 0.6628], ["Ba", 0.7637, 0.5558, 0.6079], ["O", 0.8786, 0.8202, 0.4719], ["Ba", 0.7402, 0.554, 0.8525], ["O", 0.8095, 0.9885, 0.8107], ["O", 0.4737, 0.2983, 0.9585], ["O", 0.3624, 0.1268, 0.4811], ["Ba", 0.0077, 0.2841, 0.4303], ["Ba", 0.4075, 0.3729, 0.8174], ["O", 0.2307, 0.3064, 0.7298], ["O", 0.2801, 0.4923, 0.9566], ["O", 0.6636, 0.2024, 0.6728], ["O", 0.7018, 0.7837, 0.6441], ["Ba", 0.8748, 0.7049, 0.6921], ["Ba", 0.814, 0.7232, 0.9341], ["Ba", 0.3091, 0.9135, 0.6949], ["O", 0.4055, 0.3085, 0.6126], ["Hf", 0.9173, 0.4002, 0.9217], ["Ba", 0.0847, 0.5333, 0.8553], ["O", 0.2438, 0.7004, 0.7193], ["Ba", 0.8459, 0.3402, 0.6753], ["O", 0.8036, 0.2799, 0.401], ["Ba", 0.5472, 0.8208, 0.5934], ["Ba", 0.2332, 0.7666, 0.9376], ["O", 0.9638, 0.2831, 0.9621], ["Ba", 0.7462, 0.473, 0.7617], ["Ba", 0.0192, 0.1118, 0.6153], ["O", 0.6293, 0.6223, 0.3782], ["O", 0.5179, 0.8246, 0.7224], ["Ba", 0.2748, 0.0219, 0.8452], ["O", 0.7882, 0.48, 0.9583], ["O", 0.2717, 0.2677, 0.41], ["O", 0.9269, 0.0264, 0.8807], ["O", 0.1266, 0.6341, 0.9896], ["O", 0.9483, 0.6584, 0.7557], ["O", 0.2336, 0.5665, 0.6266], ["O", 0.061, 0.3444, 0.8949], ["Ba", 0.0535, 0.4167, 0.7665], ["O", 0.5268, 0.5829, 0.6079], ["O", 0.126, 0.14, 0.9877], ["Ba", 0.1905, 0.5153, 0.6885], ["O", 0.3605, 0.1486, 0.7966], ["Hf", 0.7862, 0.9542, 0.8597], ["O", 0.3376, 0.8441, 0.887], ["O", 0.5547, 0.3264, 0.5164], ["O", 0.7501, 0.5503, 0.5436], ["O", 0.4508, 0.0597, 0.5696], ["Ba", 0.5554, 0.6467, 0.6764], ["Ba", 0.5971, 0.2022, 0.6133], ["O", 0.6359, 0.6301, 0.9861], ["O", 0.7763, 0.7852, 0.8719], ["Ba", 0.8378, 0.7498, 0.5298], ["O", 0.1514, 0.0119, 0.7446], ["O", 0.3827, 0.1025, 0.725], ["O", 0.1284, 0.1235, 0.3791], ["O", 0.966, 0.4967, 0.4055], ["O", 0.9332, 0.5628, 0.9043], ["O", 0.3601, 0.8513, 0.8], ["Ba", 0.7685, 0.9508, 0.4343], ["Ba", 0.1111, 0.7526, 0.6207], ["Hf", 0.3848, 0.4835, 0.6156], ["Ba", 0.5319, 0.034, 0.5128], ["Ba", 0.0527, 0.4484, 0.6], ["Ba", 0.5921, 0.2435, 0.8963], ["O", 0.0456, 0.6716, 0.565], ["O", 0.177, 0.9728, 0.6383], ["Ba", 0.248, 0.2629, 0.931], ["Ba", 0.5288, 0.553, 0.5327], ["Ba", 0.2912, 0.0328, 0.4301], ["O", 0.624, 0.6572, 0.8021], ["Ba", 0.5015, 0.9836, 0.7721], ["O", 0.1283, 0.6268, 0.3749], ["O", 0.4016, 0.4612, 0.6696], ["O", 0.3027, 0.8346, 0.5833], ["O", 0.5358, 0.4642, 0.8766]]}, "structure_after_r2scan": {"lattice_angstrom": [[11.361, 0.0, 0.0], [0.0, 11.361, 0.0], [0.0, 0.0, 38.99]], "sites_fractional": [["Ge", 0.0164, 0.0154, 0.364], ["Ge", 0.2326, 0.2368, 0.3638], ["Ge", 0.0139, 0.5207, 0.3621], ["Ge", 0.2299, 0.7394, 0.3637], ["Ge", 0.5263, 0.0088, 0.3679], ["Ge", 0.7368, 0.2243, 0.3639], ["Ge", 0.5243, 0.5105, 0.3645], ["Ge", 0.7363, 0.729, 0.3607], ["Ge", 0.1236, 0.3751, 0.328], ["Ge", 0.3794, 0.1217, 0.3312], ["Ge", 0.1247, 0.8768, 0.327], ["Ge", 0.3775, 0.624, 0.3305], ["Ge", 0.6273, 0.3679, 0.3284], ["Ge", 0.8754, 0.1207, 0.3273], ["Ge", 0.6252, 0.8743, 0.3278], ["Ge", 0.8747, 0.6223, 0.3251], ["Ge", 0.9987, 0.2498, 0.2914], ["Ge", 0.2537, 0.0016, 0.292], ["Ge", 0.9997, 0.7517, 0.2906], ["Ge", 0.2516, 0.501, 0.2923], ["Ge", 0.4976, 0.2479, 0.2921], ["Ge", 0.7501, 0.9978, 0.291], ["Ge", 0.498, 0.7494, 0.292], ["Ge", 0.7485, 0.4951, 0.2908], ["Ge", 0.125, 0.125, 0.255], ["Ge", 0.375, 0.375, 0.255], ["Ge", 0.125, 0.625, 0.255], ["Ge", 0.375, 0.875, 0.255], ["Ge", 0.625, 0.125, 0.255], ["Ge", 0.875, 0.375, 0.255], ["Ge", 0.625, 0.625, 0.255], ["Ge", 0.875, 0.875, 0.255], ["Ge", 0.0, 0.0, 0.2185], ["Ge", 0.25, 0.25, 0.2185], ["Ge", 0.0, 0.5, 0.2185], ["Ge", 0.25, 0.75, 0.2185], ["Ge", 0.5, 0.0, 0.2185], ["Ge", 0.75, 0.25, 0.2185], ["Ge", 0.5, 0.5, 0.2185], ["Ge", 0.75, 0.75, 0.2185], ["Ge", 0.125, 0.375, 0.1821], ["Ge", 0.375, 0.125, 0.1821], ["Ge", 0.125, 0.875, 0.1821], ["Ge", 0.375, 0.625, 0.1821], ["Ge", 0.625, 0.375, 0.1821], ["Ge", 0.875, 0.125, 0.1821], ["Ge", 0.625, 0.875, 0.1821], ["Ge", 0.875, 0.625, 0.1821], ["Ge", 0.0, 0.25, 0.1457], ["Ge", 0.25, 0.0, 0.1457], ["Ge", 0.0, 0.75, 0.1457], ["Ge", 0.25, 0.5, 0.1457], ["Ge", 0.5, 0.25, 0.1457], ["Ge", 0.75, 0.0, 0.1457], ["Ge", 0.5, 0.75, 0.1457], ["Ge", 0.75, 0.5, 0.1457], ["Ge", 0.125, 0.125, 0.1093], ["Ge", 0.375, 0.375, 0.1093], ["Ge", 0.125, 0.625, 0.1093], ["Ge", 0.375, 0.875, 0.1093], ["Ge", 0.625, 0.125, 0.1093], ["Ge", 0.875, 0.375, 0.1093], ["Ge", 0.625, 0.625, 0.1093], ["Ge", 0.875, 0.875, 0.1093], ["Ge", 0.9962, 0.0012, 0.0728], ["Ge", 0.2509, 0.2526, 0.0724], ["Ge", 0.9982, 0.503, 0.0725], ["Ge", 0.2535, 0.75, 0.0729], ["Ge", 0.4953, 0.0018, 0.0726], ["Ge", 0.7511, 0.2496, 0.0722], ["Ge", 0.5008, 0.4961, 0.0723], ["Ge", 0.749, 0.7526, 0.0724], ["Ge", 0.1265, 0.3804, 0.0365], ["Ge", 0.3764, 0.1307, 0.0351], ["Ge", 0.1296, 0.881, 0.0383], ["Ge", 0.376, 0.6211, 0.0361], ["Ge", 0.6267, 0.3722, 0.0348], ["Ge", 0.8679, 0.1201, 0.0347], ["Ge", 0.6179, 0.8752, 0.0367], ["Ge", 0.8763, 0.6312, 0.0355], ["Ge", 0.0127, 0.2398, 0.0033], ["Ge", 0.231, 0.0236, 0.0006], ["Ge", 0.0227, 0.745, 0.002], ["Ge", 0.2316, 0.5197, 0.9987], ["Ge", 0.5193, 0.2327, 0.997], ["Ge", 0.7182, 0.0107, 0.9985], ["Ge", 0.5169, 0.7297, 0.0002], ["Ge", 0.7398, 0.5155, 0.0004], ["Ba", 0.752, 0.4741, 0.4314], ["O", 0.7653, 0.9414, 0.9615], ["Ba", 0.4202, 0.6893, 0.8432], ["O", 0.803, 0.3421, 0.5942], ["Ba", 0.4621, 0.2983, 0.7083], ["O", 0.0277, 0.2756, 0.6452], ["O", 0.4863, 0.4109, 0.7624], ["Ba", 0.2746, 0.2446, 0.5443], ["O", 0.2789, 0.4704, 0.5619], ["O", 0.6339, 0.9032, 0.5401], ["O", 0.3767, 0.5825, 0.4784], ["O", 0.3634, 0.1449, 0.8899], ["Ba", 0.4763, 0.9638, 0.9204], ["Ba", 0.7545, 0.7859, 0.7773], ["Ba", 0.3988, 0.3519, 0.4571], ["Ba", 0.8939, 0.0804, 0.7504], ["Ba", 0.3998, 0.6373, 0.7587], ["O", 0.6137, 0.1162, 0.9814], ["Ba", 0.1072, 0.7793, 0.7659], ["O", 0.6456, 0.0321, 0.8783], ["O", 0.9089, 0.4339, 0.8223], ["O", 0.6779, 0.5238, 0.6961], ["Ba", 0.9565, 0.0357, 0.9411], ["O", 0.2513, 0.7941, 0.4053], ["O", 0.4587, 0.756, 0.9596], ["Ba", 0.4394, 0.6936, 0.4307], ["O", 0.4893, 0.9494, 0.4078], ["Ba", 0.9355, 0.2206, 0.8432], ["O", 0.795, 0.3209, 0.8934], ["O", 0.8773, 0.371, 0.4712], ["O", 0.7735, 0.9109, 0.7232], ["Hf", 0.264, 0.9914, 0.5965], ["Ba", 0.7637, 0.3558, 0.5289], ["Hf", 0.207, 0.1471, 0.7558], ["Ba", 0.1978, 0.662, 0.5388], ["O", 0.0004, 0.8096, 0.9616], ["O", 0.3947, 0.9928, 0.6328], ["O", 0.1451, 0.1101, 0.5761], ["Ba", 0.6125, 0.957, 0.6811], ["O", 0.2699, 0.9775, 0.9599], ["Ba", 0.0052, 0.7449, 0.4276], ["O", 0.4961, 0.4717, 0.4069], ["O", 0.2643, 0.5452, 0.8166], ["Ba", 0.4976, 0.5128, 0.9378], ["O", 0.7967, 0.7695, 0.3997], ["O", 0.6391, 0.1124, 0.3806], ["O", 0.0729, 0.1983, 0.7895], ["O", 0.9333, 0.5754, 0.6461], ["O", 0.845, 0.2991, 0.7369], ["O", 0.9763, 0.9721, 0.4052], ["Ba", 0.2222, 0.2032, 0.6623], ["Ba", 0.7253, 0.5646, 0.6068], ["O", 0.874, 0.8255, 0.4701], ["Ba", 0.7307, 0.544, 0.8518], ["O", 0.8003, 0.9806, 0.8113], ["O", 0.4702, 0.2913, 0.9584], ["O", 0.3289, 0.1442, 0.4773], ["Ba", 0.007, 0.2875, 0.4302], ["Ba", 0.3851, 0.358, 0.8156], ["O", 0.1908, 0.2935, 0.7271], ["O", 0.279, 0.488, 0.9573], ["O", 0.6226, 0.1896, 0.668], ["O", 0.6536, 0.7716, 0.64], ["Ba", 0.8289, 0.694, 0.6922], ["Ba", 0.8099, 0.7189, 0.9336], ["Ba", 0.2736, 0.9036, 0.6916], ["O", 0.3473, 0.2943, 0.6097], ["Hf", 0.9104, 0.3942, 0.9217], ["Ba", 0.0749, 0.5237, 0.8536], ["O", 0.2118, 0.6922, 0.7185], ["Ba", 0.8029, 0.3331, 0.6722], ["O", 0.8001, 0.2765, 0.4012], ["Ba", 0.5143, 0.8277, 0.5889], ["Ba", 0.2323, 0.7633, 0.9378], ["O", 0.9623, 0.2805, 0.9627], ["Ba", 0.7016, 0.4651, 0.7591], ["Ba", 0.9671, 0.1122, 0.6103], ["O", 0.6279, 0.6258, 0.3764], ["O", 0.4742, 0.8179, 0.7182], ["Ba", 0.2608, 0.0063, 0.8445], ["O", 0.7844, 0.477, 0.9591], ["O", 0.266, 0.2729, 0.4059], ["O", 0.926, 0.0079, 0.8807], ["O", 0.1231, 0.6301, 0.9892], ["O", 0.9164, 0.6503, 0.7537], ["O", 0.1952, 0.5667, 0.6246], ["O", 0.0523, 0.3369, 0.8951], ["Ba", 0.013, 0.406, 0.7635], ["O", 0.4838, 0.5646, 0.6041], ["O", 0.1239, 0.1357, 0.9875], ["Ba", 0.1497, 0.5106, 0.6866], ["O", 0.3271, 0.1379, 0.7942], ["Hf", 0.7797, 0.9456, 0.8601], ["O", 0.3328, 0.8364, 0.8873], ["O", 0.5419, 0.3106, 0.5123], ["O", 0.7056, 0.5667, 0.541], ["O", 0.394, 0.0627, 0.5643], ["Ba", 0.506, 0.638, 0.6731], ["Ba", 0.5355, 0.1801, 0.6102], ["O", 0.6356, 0.6301, 0.9866], ["O", 0.7595, 0.7771, 0.8715], ["Ba", 0.8134, 0.7627, 0.5295], ["O", 0.1181, 0.0006, 0.7417], ["O", 0.3462, 0.0924, 0.722], ["O", 0.122, 0.127, 0.3761], ["O", 0.9598, 0.4948, 0.4033], ["O", 0.9212, 0.5551, 0.9031], ["O", 0.3352, 0.8386, 0.7996], ["Ba", 0.7676, 0.9576, 0.4336], ["Ba", 0.0676, 0.7495, 0.6198], ["Hf", 0.3384, 0.4715, 0.6132], ["Ba", 0.5158, 0.072, 0.5125], ["Ba", 0.0127, 0.4437, 0.5989], ["Ba", 0.5816, 0.2407, 0.8954], ["O", 0.0006, 0.6714, 0.5638], ["O", 0.1381, 0.9769, 0.6356], ["Ba", 0.2421, 0.2571, 0.9304], ["Ba", 0.489, 0.5213, 0.5333], ["Ba", 0.2788, 0.036, 0.4273], ["O", 0.6032, 0.6399, 0.8012], ["Ba", 0.4667, 0.9736, 0.7675], ["O", 0.1227, 0.6282, 0.3734], ["O", 0.3582, 0.4507, 0.6665], ["O", 0.2603, 0.8287, 0.5796], ["O", 0.5251, 0.4607, 0.8778]]}, "definitions": "The barrier for holes is the channel's valence edge less the insulator's, and that for electrons is the insulator's conduction edge less the channel's. By our own rule, the glass's valence edge passes over one filled level for every 20 anions, which in oxides usually puts it 0.2 to 0.7 eV under the highest, and with nitrogen can put it further. Its conduction edge passes over up to as many empty levels that are spread over fewer than ten atoms.", "run_times": ["r²SCAN and HSE06 on the channel's crystal in our DFT code (8 atoms): 44 s on 16 vCPUs (Intel Xeon).", "melt, quench and vibrations of the glass with PET-MAD, 6 runs (90 atoms): 1,474 to 1,768 s each on 4 vCPUs (AMD EPYC).", "r²SCAN relaxation of the glass in our DFT code, 6 runs (90 atoms): 145 to 684 s each on 16 vCPUs (AMD EPYC).", "levels of the glass in our DFT code, once with HSE06 and twice with dielectric-dependent PBE0, 6 runs (90 atoms): 370 to 619 s each on 16 vCPUs (AMD EPYC, Intel Xeon).", "melt and quench of the insulator on the channel with PET-MAD, 10 runs (213 atoms): 721 to 1,170 s each on 16 vCPUs (AMD EPYC).", "r²SCAN relaxation of the stack in our DFT code, 10 runs (213 atoms): 396 to 1,204 s each on 16 vCPUs (AMD EPYC, Intel Xeon)."]}